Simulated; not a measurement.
{"formula": "Zn2InGa4", "space_group": "Immm", "property": "electric field gradients and quadrupole couplings", "method": {"name": "r²SCAN", "program": "dft", "known_error": "In our tests on 74 crystals, 83 quadrupole couplings of various elements lay typically 10% from the measured ones, and within 25% four times in five, though small ones can be far off."}, "notes": ["The gradients are for atoms at rest. Vzz is the tensor's principal value of largest size. A coupling is the size of eQVzz/h, for the isotope's tabulated quadrupole moment Q (Stone, IAEA, INDC(NDS)-0833, 2021).", "Spin–orbit coupling is left out, which can move the gradients at and beside In. In our tests it moved some heavy elements' by next to nothing, and Bi's in Bi₂Se₃ by over half."], "caution": "Some of these results are doubtful; see the notes after them.", "values": {"sites": {"Zn": {"Vzz_1e21_V_per_m2": -4.82, "asymmetry": 0.08, "isotope": "67Zn", "quadrupole_coupling_size_MHz": 14.2, "highest_NQR_line_MHz": 4.26}, "In": {"Vzz_1e21_V_per_m2": 3.39, "asymmetry": 0.88, "isotope": "115In", "quadrupole_coupling_size_MHz": 63.4, "highest_NQR_line_MHz": 9.87}, "Ga": {"Vzz_1e21_V_per_m2": 4.69, "asymmetry": 0.03, "Vzz_axis": "along c", "isotope": "69Ga", "quadrupole_coupling_size_MHz": 19.4, "highest_NQR_line_MHz": 9.69}}}, "structure": {"cell": {"a": 4.957, "b": 6.548, "c": 7.904}, "sites": [["Zn", "4e", 0.2498, 0, 0], ["In", "2c", 0.5, 0.5, 0], ["Ga", "8l", 0, 0.3023, 0.204]], "relaxed_in": "r²SCAN", "starting_structure": "a calculated one from the Alexandria database"}, "ground_state": {"method": "r²SCAN", "program": "dft", "energy_above_hull_meV_per_atom": 92, "magnetic_order": "none"}, "notes_on_the_results": {"notes": ["Among the atoms of Ga, Vzz lies along 2 different directions.", "By Löwdin's projections, Ga's p orbital along the axis of Vzz holds 0.75 electrons, and the two across it 0.76 each on average. These counts move charge from anions to cations, so they compare only between sites with like neighbours, and to about 0.03 electron. In our tests an imbalance of under 0.2 electron followed the gradient poorly.", "At Zn and In, a coarser mesh of k-points may change the gradient by up to a quarter, or by 0.04 × 10²¹ V/m² where it is small.", "Where the asymmetry is near 1, Vzz's sign and axis say little.", "The remaining notes are on the crystal's structure and ground state.", "The crystal's relaxation began in space group C2/m with 7 atoms in the primitive cell, and ended within 0.03 Å of the higher symmetry of space group Immm."]}, "run_times": {"this_property": ["r²SCAN single point with electric field gradients, 2 runs (7 atoms): 20 s (1,573 k-points) and 23 s (3,213 k-points) on 16 vCPUs (AMD EPYC).", "r²SCAN single point (7 atoms, 720 k-points): 12 s on 16 vCPUs (AMD EPYC).", "Together these used 15 vCPU-minutes."]}}